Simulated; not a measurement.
{"formula": "Na2MgBr4", "space_group": "Cmmm", "property": "electric field gradients and quadrupole couplings", "method": {"name": "r²SCAN+rVV10", "program": "dft", "known_error": "In our tests on 74 crystals, 83 quadrupole couplings of various elements lay typically 10% from the measured ones, and within 25% four times in five, though small ones can be far off."}, "notes": ["The gradients are for atoms at rest. Vzz is the tensor's principal value of largest size. A coupling is the size of eQVzz/h, for the isotope's tabulated quadrupole moment Q (Stone, IAEA, INDC(NDS)-0833, 2021). A site's number counts its element's sites in the structure's order.", "The remaining notes are on the crystal's structure and ground state.", "The gap of a halide in r²SCAN+rVV10 is typically 25 to 35% too narrow, by our tests."], "caution": "Some of these results are doubtful; see the notes after them.", "values": {"sites": {"Na": {"Vzz_1e21_V_per_m2": -0.25, "asymmetry": 0.34, "isotope": "23Na", "quadrupole_coupling_size_MHz": 0.64, "highest_NQR_line_MHz": 0.326}, "Mg": {"Vzz_1e21_V_per_m2": 0.27, "asymmetry": 0.69, "isotope": "25Mg", "quadrupole_coupling_size_MHz": 1.32, "highest_NQR_line_MHz": 0.368}, "Br1": {"Vzz_1e21_V_per_m2": 6.13, "asymmetry": 0.88, "Vzz_axis": "along c", "isotope": "79Br", "quadrupole_coupling_size_MHz": 45.8, "highest_NQR_line_MHz": 25.7}, "Br2": {"Vzz_1e21_V_per_m2": 5.92, "asymmetry": 0.66, "Vzz_axis": "along b (towards a neighbouring Mg)", "isotope": "79Br", "quadrupole_coupling_size_MHz": 44.2, "highest_NQR_line_MHz": 23.7}}}, "structure": {"cell": {"a": 8.37, "b": 11.615, "c": 3.979}, "sites": [["Na", "4e", 0.25, 0.25, 0], ["Mg", "2c", 0.5, 0, 0.5], ["Br", "4g", 0.2785, 0, 0], ["Br", "4j", 0, 0.2689, 0.5]], "relaxed_in": "r²SCAN+rVV10", "starting_structure": "a calculated one, made by putting other elements into a structure from the Materials Project or the Crystallography Open Database and relaxing it with the learned potential PET-OMat"}, "ground_state": {"method": "r²SCAN+rVV10", "program": "dft", "energy_above_hull_meV_per_atom": 12, "magnetic_order": "none"}, "notes_on_the_results": {"notes": ["By Löwdin's projections, Br1's p orbital along the axis of Vzz holds 1.89 electrons, and the two across it 1.92 each on average; Br2's p orbital along the axis of Vzz holds 1.90 electrons, and the two across it 1.92 each on average. These counts move charge from anions to cations, so they compare only between sites with like neighbours, and to about 0.03 electron. In our tests an imbalance of under 0.2 electron followed the gradient poorly.", "Where the asymmetry is near 1, Vzz's sign and axis say little.", "The remaining notes are on the crystal's structure and ground state.", "Only estimates put some other structures of this formula higher, so one may still be lower. They rest partly on a stored DFT result in the DFT code's r²SCAN, shifted by a fit to the scale of the DFT code's r²SCAN+rVV10, and partly on a structure that a learned potential relaxed, and DFT didn't."]}, "run_times": {"this_property": ["r²SCAN+rVV10 single point with electric field gradients (7 atoms, 224 k-points): 18 s on 4 vCPUs (Intel Xeon).", "r²SCAN+rVV10 single point (7 atoms, 224 k-points): 23 s on 4 vCPUs (Intel Xeon).", "Together these used 2.7 vCPU-minutes."]}}